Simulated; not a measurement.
{"material": "amorphous Si₅₉Al₃₆P₅ oxide", "family": "silicate glasses and oxynitrides", "design": {"base": "Si", "second": "Al", "second_percent": 36, "third": "P", "third_percent": 5, "fourth": null, "fourth_percent": 0, "nitrogen": 0}, "nominal_atomic_percent": {"Al": 12.65, "O": 64.85, "P": 1.76, "Si": 20.74}, "method": "One cell of this glass, which learned potentials quenched from the melt and DFT then relaxed. One cell's values scatter about the glass's. Springs kept the hot anions from pairing. So fast a quench leaves more disorder than a real glass has, and the composition may really crystallise or unmix. VASP then calculated the cells in r²SCAN+rVV10 at one k-point, without spin. A cell counts as relaxed if no force is over 0.15 eV/Å. A learned potential proposes how the ions follow a strain or a field, and directions in which it slides are pinned. That can leave one cell's modulus a fifth too high. The moduli are Voigt's averages, an upper bound. Neighbours are counted within 1.32 times the cation's usual distance to its three nearest anions, and their means are over the cations. The mean bond length averages each kind of bond's median. The formation energy is from the elements' crystals and molecules, whose runs had their own cutoff and k-meshes, with no correction. The electrons' responses are plain r²SCAN's. The spectrum is of independent electrons on a finer mesh, with the empty bands raised by HSE06's shift. Tauc's line is fitted where α is 30,000 to 200,000 per cm, and no gap is given where it ends well below the cells' lowest transitions. The index is at 633 nm, from ε∞ in a finite field, with that spectrum's dispersion.", "check_against_measurements": {"summary": "Against measurements on dense films and bulk glasses of oxides and oxynitrides, this method's mean error, and its root-mean-square error in a change, were: density 1% low and 5% (45 cases); Young's modulus 18% low and 21% (29 cases); index 1% high and 3% (34 cases); dielectric constant κ 3% low and 37% (76 cases); Tauc gap 13% low and 23% (31 cases, and 1 with no value). Over amorphous materials of all sorts, they were 1% high and 2% for 50 bond lengths, and 1% high and 13% for 53 coordination numbers. No formation energy or thermal conductivity was compared.", "properties": {"density": {"bar": "met", "least_change_taken_as_resolved": "12%"}, "Young's modulus": {"bar": "missed, with an error in a change of 21% (23% among films), against a bar of 11% and 64% for predicting no change", "least_change_taken_as_resolved": "26%"}, "refractive index": {"bar": "missed, with an error in a change of 4.1% among films, against a bar of 3.5% and 19% for predicting no change", "least_change_taken_as_resolved": "7%"}, "dielectric constant κ": {"bar": "missed, with an error in a change of 37% (45% among films), against a bar of 15% and 90% for predicting no change", "least_change_taken_as_resolved": "57%"}, "Tauc gap": {"bar": "missed, with an error in a change of 23%, against a bar of 9% and 39% for predicting no change", "least_change_taken_as_resolved": "26%"}, "mean bond length": {"bar": "missed, with an error in a change of 2.7% among films, against a bar of 2% and 22% for predicting no change", "least_change_taken_as_resolved": "4%"}, "mean coordination number": {"bar": "missed, with an error in a change of 13% (15% among films), against a bar of 10% and 69% for predicting no change", "least_change_taken_as_resolved": "17%"}}}, "atoms_in_the_cell": {"Al": 12, "O": 63, "P": 2, "Si": 20}, "density_g_per_cm3": 2.457, "youngs_modulus_gpa": 72.573, "mean_coordination": 4.029, "mean_bond_length_angstrom": 1.668, "formation_energy_ev_per_atom": -2.967, "static_dielectric_constant": 4.762, "refractive_index": 1.519, "tauc_gap_ev": 6.611, "bulk_modulus_gpa": 38.435, "shear_modulus_gpa": 30.614, "electronic_dielectric_constant": 2.28, "hse06_gap_between_levels_at_gamma_ev": 6.192, "failures": [], "structure_from_the_learned_potential": {"cubic_cell_side_angstrom": 10.996, "positions_angstrom": {"Al": [[9.354, 9.259, 8.366], [5.742, 6.067, 9.863], [7.22, 3.681, 9.164], [10.238, 6.468, 9.452], [2.724, 0.853, 8.016], [4.053, 3.456, 2.846], [6.707, 0.696, 10.294], [4.341, 3.938, 8.067], [7.582, 6.974, 8.171], [6.399, 9.873, 3.132], [8.506, 9.551, 4.579], [1.823, 3.392, 9.413]], "O": [[7.72, 2.664, 4.792], [2.222, 0.584, 9.653], [0.662, 4.338, 6.287], [4.355, 5.659, 8.69], [6.113, 6.499, 2.858], [10.506, 8.989, 7.072], [10.204, 5.498, 0.058], [6.748, 9.054, 4.748], [5.5, 8.922, 2.031], [5.254, 6.665, 0.402], [0.455, 3.241, 10.4], [6.623, 5.012, 4.94], [2.785, 0.349, 1.234], [1.283, 6.919, 1.04], [1.215, 8.839, 5.286], [3.91, 1.812, 3.212], [10.435, 2.817, 3.976], [1.935, 5.117, 8.993], [5.819, 10.378, 9.517], [8.279, 0.458, 0.065], [5.989, 3.482, 7.621], [1.735, 2.453, 7.847], [7.217, 5.468, 8.922], [4.367, 1.5, 7.85], [5.488, 1.675, 0.117], [3.348, 4.062, 6.674], [9.81, 8.463, 4.746], [2.362, 10.834, 6.667], [5.02, 7.084, 5.165], [10.019, 10.512, 9.286], [9.652, 9.298, 0.576], [8.587, 0.167, 5.117], [9.009, 7.602, 8.957], [6.47, 0.526, 3.636], [1.334, 1.605, 2.818], [8.788, 3.486, 9.907], [10.172, 5.348, 8.167], [10.957, 6.735, 5.989], [7.299, 7.246, 6.501], [2.969, 7.179, 9.982], [8.213, 9.415, 2.798], [0.464, 7.622, 9.664], [9.849, 7.267, 2.099], [9.066, 4.75, 5.921], [0.397, 0.365, 4.944], [6.221, 7.735, 9.077], [6.393, 1.061, 6.271], [7.718, 9.578, 7.907], [0.171, 0.382, 0.406], [1.855, 2.465, 5.16], [7.551, 7.674, 0.977], [2.558, 7.048, 7.441], [0.145, 5.006, 2.504], [4.29, 4.811, 3.823], [3.612, 3.211, 9.654], [4.007, 3.699, 1.174], [8.682, 4.592, 3.347], [1.876, 9.335, 0.064], [5.868, 4.126, 10.319], [9.701, 3.196, 1.37], [2.678, 10.599, 3.931], [6.985, 1.771, 8.863], [5.356, 9.045, 7.047]], "P": [[10.879, 8.257, 5.813], [2.861, 6.324, 8.665]], "Si": [[5.92, 1.797, 7.592], [4.751, 3.074, 10.909], [1.927, 3.388, 6.472], [6.218, 9.275, 8.446], [5.461, 5.852, 4.185], [10.426, 5.287, 6.608], [0.665, 1.812, 4.258], [1.722, 10.948, 0.05], [8.012, 4.246, 4.787], [7.295, 1.108, 4.911], [6.018, 7.453, 1.544], [9.737, 10.768, 10.835], [6.052, 8.091, 5.915], [1.733, 10.433, 5.266], [10.006, 3.856, 2.804], [8.816, 8.431, 1.609], [2.753, 0.788, 2.78], [1.637, 7.818, 10.708], [10.899, 6.226, 1.473], [10.009, 3.725, 10.865]]}}, "structure_relaxed_by_dft": {"cubic_cell_side_angstrom": 10.974, "positions_angstrom": {"Al": [[9.343, 9.256, 8.346], [5.73, 6.056, 9.83], [7.206, 3.675, 9.133], [10.211, 6.464, 9.447], [2.722, 0.842, 8.004], [4.027, 3.463, 2.844], [6.699, 0.701, 10.286], [4.339, 3.931, 8.043], [7.575, 6.959, 8.14], [6.389, 9.861, 3.104], [8.487, 9.537, 4.562], [1.819, 3.395, 9.391]], "O": [[7.686, 2.673, 4.796], [2.228, 0.549, 9.634], [0.655, 4.32, 6.276], [4.346, 5.65, 8.663], [6.101, 6.498, 2.859], [10.492, 8.955, 7.06], [10.187, 5.482, 0.066], [6.725, 9.057, 4.728], [5.495, 8.912, 2.003], [5.239, 6.642, 0.394], [0.459, 3.229, 10.383], [6.586, 5.019, 4.942], [2.811, 0.362, 1.232], [1.317, 6.868, 1.052], [1.217, 8.798, 5.268], [3.913, 1.821, 3.223], [10.39, 2.784, 3.968], [1.936, 5.118, 8.983], [5.806, 10.359, 9.518], [8.272, 0.472, 0.073], [5.982, 3.47, 7.595], [1.736, 2.444, 7.836], [7.201, 5.457, 8.885], [4.358, 1.493, 7.835], [5.483, 1.683, 0.123], [3.343, 4.048, 6.653], [9.787, 8.449, 4.742], [2.36, 10.79, 6.661], [4.983, 7.095, 5.155], [10.013, 10.51, 9.263], [9.63, 9.278, 0.559], [8.579, 0.175, 5.099], [8.988, 7.598, 8.937], [6.467, 0.537, 3.606], [1.335, 1.592, 2.812], [8.766, 3.484, 9.88], [10.156, 5.347, 8.162], [10.931, 6.714, 5.973], [7.278, 7.253, 6.477], [2.974, 7.185, 9.947], [8.198, 9.388, 2.784], [0.458, 7.609, 9.683], [9.853, 7.255, 2.096], [9.033, 4.744, 5.92], [0.393, 0.333, 4.931], [6.212, 7.721, 9.049], [6.38, 1.041, 6.253], [7.704, 9.577, 7.893], [0.184, 0.381, 0.422], [1.838, 2.442, 5.15], [7.545, 7.639, 0.963], [2.553, 7.039, 7.418], [0.146, 4.971, 2.513], [4.252, 4.825, 3.809], [3.601, 3.206, 9.627], [3.977, 3.692, 1.17], [8.649, 4.59, 3.341], [1.882, 9.306, 0.122], [5.847, 4.125, 10.28], [9.665, 3.176, 1.367], [2.689, 10.567, 3.924], [6.972, 1.762, 8.845], [5.335, 9.047, 7.035]], "P": [[10.858, 8.231, 5.799], [2.86, 6.32, 8.642]], "Si": [[5.91, 1.784, 7.57], [4.732, 3.073, 10.885], [1.921, 3.372, 6.452], [6.204, 9.266, 8.432], [5.428, 5.859, 4.18], [10.401, 5.272, 6.6], [0.649, 1.787, 4.248], [1.737, 10.92, 0.066], [7.975, 4.254, 4.784], [7.282, 1.112, 4.892], [6.006, 7.434, 1.531], [9.73, 10.757, 10.816], [6.026, 8.098, 5.894], [1.739, 10.392, 5.255], [9.968, 3.833, 2.805], [8.807, 8.404, 1.598], [2.763, 0.789, 2.782], [1.65, 7.797, 10.71], [10.897, 6.197, 1.484], [9.987, 3.712, 10.844]]}}, "run_times": ["melt and quench on the learned potential PET-MAD-S 1.6 (with VASP's single points, to correct its pressure), 6 runs (97 to 99 atoms): 5,275 to 6,835 s each on 4 vCPUs (AMD EPYC).", "r²SCAN+rVV10 relaxation in VASP, 6 runs (97 to 99 atoms): 232 to 835 s each on 16 vCPUs (AMD EPYC, Intel Xeon).", "r²SCAN response to a field in VASP, 4 runs (97 to 99 atoms): 688 to 1,645 s each on 16 vCPUs (AMD EPYC).", "r²SCAN+rVV10 force constants in VASP, 4 runs (97 to 99 atoms): 328 to 751 s each on 16 vCPUs (AMD EPYC, Intel Xeon).", "r²SCAN+rVV10 elastic constants in VASP, 6 runs (97 to 99 atoms): 708 to 1,402 s each on 16 vCPUs (AMD EPYC, Intel Xeon).", "HSE06 levels in VASP, 4 runs (97 to 99 atoms): 106 to 217 s each on 16 vCPUs (AMD EPYC, Intel Xeon).", "r²SCAN optical spectrum in VASP, 4 runs (97 to 99 atoms): 352 to 527 s each on 16 vCPUs (AMD EPYC, Intel Xeon).", "r²SCAN response to a field in VASP (again, by damped steps, as the Born charges had missed their sum rule) (97 atoms): 1,147 s on 16 vCPUs (Intel Xeon)."]}